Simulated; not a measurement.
{"series": "Exchange of hydroxide, oxide or water for HF, to give Mo(V) with 4 × fluoride, at a net charge of q", "what_changes": "the net charge q, by protons", "about": "These values are gathered from the members' own records, and the series may have further members that aren't given here. A pair of members is compared in the methods that have both. The methods disagree on it if two put it in opposite orders, each by more than any stated margin, and it's otherwise too close to tell if one is within that margin. Signs are counted likewise. A percentage is null where the mean size is within the margin. Agreement between methods doesn't show that they're right.", "quantities": [{"quantity": "log₁₀ K of exchange, with no outer waters", "methods_and_checks": ["Single points in def2-TZVPD and SMD water, with any CCSD(T) in a local approximation (DLPNO) and near its basis limit, on B3LYP-D4's structures and vibrations of the lowest forms that a learned potential proposed, at 25 °C. Each species' form was chosen by ωB97M-V, allowing for outer waters, and so needn't be its lowest without them, or in another method. We found too few measured constants of this sort to check it. As a rough guide, this is the check of our binding constants. Against 553 binding constants that were measured, or follow from measured constants, ωB97M-V's values with no outer waters were 9.3 powers of ten off on average (185% of their mean size), with a mean error of +9.3."], "members": [{"member": "q = 0", "note": "[MoOF₃(H₂O)₂] + HF ⇌ [MoOF₃(HF)(H₂O)] + H₂O.", "ωB97M-V": -5.0, "PBE0-D3(BJ)": -4.8, "r²SCAN-D4": -4.7, "LC-ωPBE-D3(BJ)": -5.1}, {"member": "q = −1", "note": "[MoOF₃(OH)(H₂O)]⁻ + HF ⇌ [MoOF₄(H₂O)]⁻ + H₂O.", "ωB97M-V": 6.8, "PBE0-D3(BJ)": 6.3, "r²SCAN-D4": 6.8, "LC-ωPBE-D3(BJ)": 7.2}], "agreement": {"margin": 0.5, "all methods": {"on_each_member's_sign": {"agree": 2, "disagree": 0}, "on_each_pair's_order": {"agree": 1, "disagree": 0}}, "PBE0-D3(BJ) against ωB97M-V": {"on_each_member's_sign": {"agree": 2, "disagree": 0}, "on_each_pair's_order": {"agree": 1, "disagree": 0}, "mean_difference": -0.15, "mean_absolute_difference_as_percent_of_the_mean_size": 5.9, "mean_absolute_difference_in_changes_between_members_as_percent_of_their_mean_size": 5.9}, "r²SCAN-D4 against ωB97M-V": {"on_each_member's_sign": {"agree": 2, "disagree": 0}, "on_each_pair's_order": {"agree": 1, "disagree": 0}, "mean_difference": 0.15, "mean_absolute_difference_as_percent_of_the_mean_size": 2.5, "mean_absolute_difference_in_changes_between_members_as_percent_of_their_mean_size": 2.5}, "LC-ωPBE-D3(BJ) against ωB97M-V": {"on_each_member's_sign": {"agree": 2, "disagree": 0}, "on_each_pair's_order": {"agree": 1, "disagree": 0}, "mean_difference": 0.15, "mean_absolute_difference_as_percent_of_the_mean_size": 4.2, "mean_absolute_difference_in_changes_between_members_as_percent_of_their_mean_size": 4.2}}}, {"quantity": "the product's shortest bond from the centre to that ligand, in Å", "methods_and_checks": ["B3LYP-D4 in C-PCM water, with no outer waters. Each species' form was chosen by ωB97M-V, allowing for outer waters, and so needn't be its lowest without them, or in another method."], "members": [{"member": "q = 0", "note": "In [MoOF₃(HF)(H₂O)].", "B3LYP-D4": 1.915}, {"member": "q = −1", "note": "In [MoOF₄(H₂O)]⁻.", "B3LYP-D4": 1.949}]}]}